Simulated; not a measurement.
{"formula": "Rb3Pb2NiF9", "space_group": "P-3m1", "property": "relaxed structure and formation energy", "method": {"name": "r²SCAN+U (U = 2.4 eV on Ni)", "program": "dft", "known_error": "On oxides and halides with a U in our tests, it missed measured formation enthalpies by 0.03 eV per atom and volumes by 1% on average. Its competing phases and elements may have used any of our builds. Put on one zero, their energies agreed within 0.13 meV per atom in nine of ten, but about one magnetic run in fifty ended in another state."}, "notes": ["A learned potential took the relaxation's first steps, and DFT finished it. No distortion of lower symmetry was looked for, except any that an order of spins or orbitals brings, so the crystal may be unstable against one.", "The values with spin–orbit coupling rest on a further run, with no atom moved and the spins started along c. All the others leave it out. In our tests on four compounds of Pb, formation energies lay 0.12 eV per atom below measured enthalpies on average without the coupling, and 0.03 below with it.", "The hull is built from a list of measured and predicted phases of these elements, in the same method. Most of those were relaxed by a learned potential and then loosely by DFT, which in a few left the potential's cell as it was.", "The energies of the metals with a U, and of O₂, F₂ and Cl₂, each have a shift that is fitted to measured formation enthalpies.", "In our tests on fluorides of Cr and Co, the method favoured the metal's higher valence by about 0.2 eV per metal atom, which bears on the energy above the hull.", "A label such as Rb1 counts that element's sites, in the structure's order.", "The formation energy is relative to bcc Rb, fcc Pb, Ni's fitted energy and F₂'s fitted energy.", "Our list of phases has no other structure of this formula, so none was compared.", "Its gap is called direct or indirect in the zone of the magnetic cell, which is twice as large as the crystal's primitive cell and folds its bands.", "In our tests on five chlorides and bromides, the gap in r²SCAN with a U was up to 1.5 eV too narrow. We have tested no fluoride, whose gap may be several eV too narrow.", "With spin–orbit coupling a gap in r²SCAN+U is usually too narrow, so it needn't be nearer the real one than the gap without.", "r²SCAN+U can choose the wrong magnetic order, or give one to a crystal that really has none."], "caution": "Some of these results are doubtful; see the notes after them.", "values": {"formation_energy_eV_per_atom": -2.657, "energy_above_hull_meV_per_atom": 42, "band_gap_eV": 4.25, "gap_is_direct": false, "least_direct_gap_eV": 4.37, "density_g_per_cm3": 5.37, "volume_Å3_per_atom": 18.58, "magnetic_order": "antiferromagnetic", "kind_of_order_is_decided_in_this_method": true, "net_moment_μB_per_formula_unit": 0.0, "formation_energy_with_spin_orbit_eV_per_atom": -2.609, "band_gap_with_spin_orbit_eV": 3.53, "dimensions_of_bonding": 3, "is_polar": false, "nearest_neighbours_Å": {"Ni–F": 2.01, "Pb–F": 2.37, "Rb–F": 3.19}, "neighbours": {"Rb1": "12 F at 3.20 Å [RbF₁₂ cuboctahedron]", "Rb2": "12 F (3 at 3.19, 6 at 3.21 and 3 at 3.23 Å) [RbF₁₂ cuboctahedron]", "Pb": "6 F (3 at 2.37 and 3 at 2.42 Å) [PbF₆ octahedron, angles 85 to 95°]", "Ni": "6 F at 2.01 Å [NiF₆ octahedron]", "F1": "2 Pb at 2.37 Å (180° apart) and 4 Rb (2 at 3.20 and 2 at 3.23 Å)", "F2": "1 Ni at 2.01 Å, 1 Pb at 2.42 Å (Ni–F–Pb 176°) and 4 Rb (1 at 3.19, 1 at 3.20 and 2 at 3.21 Å)"}, "shortest_distances_of_other_pairs_Å": {"Rb–Pb": 3.7, "Rb–Ni": 3.91}, "lowest_mixture_of_other_formulas": [{"formula": "Rb2NiF4", "space_group": "I4/mmm", "share_of_atoms": 0.467, "formation_energy_eV_per_atom": -2.741, "structure_is_from": "the Materials Project"}, {"formula": "RbPbF3", "space_group": "Pnma", "share_of_atoms": 0.333, "formation_energy_eV_per_atom": -2.719, "structure_is_by_analogy": true}, {"formula": "PbF2", "space_group": "Fm-3m", "share_of_atoms": 0.2, "formation_energy_eV_per_atom": -2.571, "structure_is_from": "the Materials Project"}], "energy_above_that_mixture_meV_per_atom": 42}, "structure": {"cell": {"a": 6.408, "c": 7.836}, "sites": [["Rb", "1a", 0, 0, 0], ["Rb", "2d", "1/3", "2/3", 0.3377], ["Pb", "2d", "1/3", "2/3", 0.8101], ["Ni", "1b", 0, 0, 0.5], ["F", "3e", 0.5, 0, 0], ["F", "6i", 0.1478, 0.8522, 0.6488]], "relaxed_in": "r²SCAN+U (U = 2.4 eV on Ni)", "before_relaxation": {"source": "a calculated one from the Alexandria database", "space_group": "P-3m1", "cell": {"a": 6.487, "c": 7.961}, "sites": [["Rb", "1a", 0, 0, 0], ["Rb", "2d", "1/3", "2/3", 0.3379], ["Pb", "2d", "1/3", "2/3", 0.811], ["Ni", "1b", 0, 0, 0.5], ["F", "3e", 0.5, 0, 0], ["F", "6i", 0.1489, 0.8511, 0.648]]}}, "notes_on_the_results": {"notes": ["The lowest orders that were compared lie within 1 meV per magnetic atom of each other, so in this method the crystal would order only below about 10 K, if at all, unless other pairs of spins couple more strongly.", "Through its 6 F, Pb shares corners with 3 Pb (Pb–F–Pb 180°) and 3 Ni. Through its 6 F, Ni shares corners with 6 Pb. That count leaves out Rb.", "Occupations of the d shells' natural orbitals, out of 1 for each spin, with U = 2.4 eV on Ni: Ni, majority 1.00 × 3, 0.99 × 2 and minority 1.00 × 3, 0.10 × 2.", "Its band edges weren't searched for again with spin–orbit coupling, so its gap with that may be too wide."]}, "run_times": {"relaxation_and_ground_state": ["The learned potential PET-OMat, first guess at the structure, which DFT may not use (15 atoms): 6 s on 4 vCPUs (AMD EPYC).", "r²SCAN+U single point, 6 runs: from 8 s (15 atoms, 36 k-points, light settings) to 49 s (30 atoms, 24 k-points, spin-polarised, light settings) on 4 vCPUs, summing to 1.9 min.", "r²SCAN+U single point, 3 runs (30 atoms, spin-polarised): from 8 s (24 k-points, light settings) to 44 s (72 k-points) on 16 vCPUs, summing to 61 s.", "r²SCAN+U relaxation (15 atoms, 36 k-points, spin-polarised, 5 steps): 8 s on 16 vCPUs (Intel Xeon).", "r²SCAN+U single point with band energies, 3 runs (30 atoms, spin-polarised): from 16 s (12 k-points, bands at 12 k-points) to 74 s (72 k-points, bands at 55 k-points) on 16 vCPUs (Intel Xeon), summing to 2.5 min.", "r²SCAN+U+SOC single point with band energies (30 atoms, 12 k-points, bands at 12 k-points): 95 s on 16 vCPUs (Intel Xeon).", "Together these used 92 vCPU-minutes."]}}